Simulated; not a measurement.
{"material": "amorphous Pr₀.₇La₀.₃O₀.₉₁N₀.₃₉ on GaN", "family": "amorphous insulators on GaN and silicon carbide", "design": {"channel": "GaN", "host": "Pr", "guest": "La", "share": 0.3, "nitrogen": 0.3}, "what": "one periodic stack of amorphous Pr₀.₇La₀.₃O₀.₉₁N₀.₃₉ and GaN(0001), with two interfaces", "formula": "Ga120La13Pr30H18N139O45", "method": "Quenched from the melt with the learned potential PET-MAD, and partly relaxed in r²SCAN (our DFT code) with the channel's inner planes held. The barriers use this stack's line-up, HSE06 edges for the channel, and dielectric-dependent PBE0 edges for the vibrating glass. The channel is two mirrored halves, whose backs are capped with hydrogen and face each other across a gap.", "check_against_measurements": {"summary": "Barriers for holes were compared with 18 photoemission values from three groups, mostly of simple oxides on GaN. A change of insulator within one group's values was 0.63 eV off, against 1.03 eV for predicting no change, but among the metal oxides alone it was hardly better than predicting no change. Barriers for electrons failed the same check (1.6 eV off, no better than no change), and oxynitrides, the interface's own dipole and the other properties are unchecked.", "properties": {"barrier for holes": {"bar": "missed, with an error in a change of 0.63 eV, where 0.5 was allowed and predicting no change gives 1.03", "least_change_taken_as_resolved": "0.65 eV"}}, "failed": {"barrier for electrons": "an error in a change of 1.63 eV, against a bar of 0.50 and 1.60 for predicting no change"}}, "known_limit": "Against 12 measured cases on GaN and SiC, ten of this method's conduction edges were within about 0.8 eV, as often high as low. MgO's was about 3 eV too low, and that of an oxide of Al and Ti 1.5 eV too high. So a change in the barrier for electrons between insulators was no better than predicting none. Where our DFT code holds a lanthanide's 4f shell in the core, it uses pslibrary's PAW files with an added f projector. That projector was set by agreement with VASP, so a repeat in VASP isn't wholly independent.", "caveats": ["The learned potential treated Pr as La. DFT has Pr with its 4f shell in the core, so the edges leave out any 4f levels.", "By our own rule, a cell is partly crystallised if its cations' strongest Bragg peak is over half a perfect crystal's. Glassy ones have 0.15 to 0.4 of it, and some lie between.", "The hybrid's gaps of these glasses can miss those of real films by about 2 eV either way. Silica's is 9.9 eV against a measured 8.9 (Afanas'ev and Stesmans, 2000), and MgO's barriers on GaN are 2.3 eV for holes and 0.1 for electrons, against a measured 1.2 and 2.8 (Supardan and colleagues, 2019)."], "quench_ps": 13.8, "partly_crystallised": false, "strongest_bragg_peak_of_the_cations": 0.361, "barriers_ev": {"electrons": 0.455, "holes": -0.772}, "r2scan_gap_at_one_k_point_ev": 1.351, "largest_force_left_ev_angstrom": 0.245, "structure_from_learned_potential": {"lattice_angstrom": [[9.567, 5.524, 0.0], [-9.567, 5.524, 0.0], [0.0, 0.0, 50.131]], "sites_fractional": [["Ga", 0.9996, 0.4945, 0.5599], ["Ga", 0.1604, 0.8314, 0.5652], ["Ga", 0.9982, 0.0021, 0.5642], ["Ga", 0.1863, 0.343, 0.5605], ["Ga", 0.3393, 0.6756, 0.5605], ["Ga", 0.3309, 0.1628, 0.553], ["Ga", 0.5187, 0.5022, 0.556], ["Ga", 0.6702, 0.835, 0.5604], ["Ga", 0.516, 0.0136, 0.553], ["Ga", 0.6653, 0.3574, 0.56], ["Ga", 0.8138, 0.6511, 0.5612], ["Ga", 0.8214, 0.1602, 0.5638], ["N", 0.1677, 0.6684, 0.5489], ["N", 0.3349, 0.9963, 0.5481], ["N", 0.1642, 0.1639, 0.5479], ["N", 0.3475, 0.5123, 0.5467], ["N", 0.5061, 0.8405, 0.5469], ["N", 0.4927, 0.3267, 0.5439], ["N", 0.6702, 0.6771, 0.5439], ["N", 0.8355, 0.0033, 0.5484], ["N", 0.6733, 0.1878, 0.5463], ["N", 0.842, 0.5036, 0.5457], ["N", 0.9927, 0.8302, 0.551], ["N", 0.0044, 0.3266, 0.5498], ["Ga", 0.1662, 0.6669, 0.509], ["Ga", 0.3317, 0.9973, 0.507], ["Ga", 0.1634, 0.1659, 0.5077], ["Ga", 0.335, 0.5019, 0.5078], ["Ga", 0.501, 0.8317, 0.5073], ["Ga", 0.5007, 0.3333, 0.5057], ["Ga", 0.6684, 0.669, 0.5064], ["Ga", 0.8339, 0.0005, 0.5091], ["Ga", 0.6707, 0.1721, 0.5073], ["Ga", 0.8351, 0.5012, 0.5075], ["Ga", 0.9981, 0.8325, 0.5101], ["Ga", 0.9999, 0.3319, 0.5093], ["N", 0.0, 0.5, 0.4951], ["N", 0.1667, 0.8333, 0.4951], ["N", 0.0, 0.0, 0.4951], ["N", 0.1667, 0.3333, 0.4951], ["N", 0.3333, 0.6667, 0.4951], ["N", 0.3333, 0.1667, 0.4951], ["N", 0.5, 0.5, 0.4951], ["N", 0.6667, 0.8333, 0.4951], ["N", 0.5, 0.0, 0.4951], ["N", 0.6667, 0.3333, 0.4951], ["N", 0.8333, 0.6667, 0.4951], ["N", 0.8333, 0.1667, 0.4951], ["Ga", 0.0, 0.5, 0.4561], ["Ga", 0.1667, 0.8333, 0.4561], ["Ga", 0.0, 0.0, 0.4561], ["Ga", 0.1667, 0.3333, 0.4561], ["Ga", 0.3333, 0.6667, 0.4561], ["Ga", 0.3333, 0.1667, 0.4561], ["Ga", 0.5, 0.5, 0.4561], ["Ga", 0.6667, 0.8333, 0.4561], ["Ga", 0.5, 0.0, 0.4561], ["Ga", 0.6667, 0.3333, 0.4561], ["Ga", 0.8333, 0.6667, 0.4561], ["Ga", 0.8333, 0.1667, 0.4561], ["N", 0.1667, 0.6667, 0.4433], ["N", 0.3333, 1.0, 0.4433], ["N", 0.1667, 0.1667, 0.4433], ["N", 0.3333, 0.5, 0.4433], ["N", 0.5, 0.8333, 0.4433], ["N", 0.5, 0.3333, 0.4433], ["N", 0.6667, 0.6667, 0.4433], ["N", 0.8333, 1.0, 0.4433], ["N", 0.6667, 0.1667, 0.4433], ["N", 0.8333, 0.5, 0.4433], ["N", 0.0, 0.8333, 0.4433], ["N", 1.0, 0.3333, 0.4433], ["Ga", 0.1667, 0.6667, 0.4043], ["Ga", 0.3333, 1.0, 0.4043], ["Ga", 0.1667, 0.1667, 0.4043], ["Ga", 0.3333, 0.5, 0.4043], ["Ga", 0.5, 0.8333, 0.4043], ["Ga", 0.5, 0.3333, 0.4043], ["Ga", 0.6667, 0.6667, 0.4043], ["Ga", 0.8333, 1.0, 0.4043], ["Ga", 0.6667, 0.1667, 0.4043], ["Ga", 0.8333, 0.5, 0.4043], ["Ga", 0.0, 0.8333, 0.4043], ["Ga", 1.0, 0.3333, 0.4043], ["N", 0.0, 0.5, 0.3915], ["N", 0.1667, 0.8333, 0.3915], ["N", 0.0, 0.0, 0.3915], ["N", 0.1667, 0.3333, 0.3915], ["N", 0.3333, 0.6667, 0.3915], ["N", 0.3333, 0.1667, 0.3915], ["N", 0.5, 0.5, 0.3915], ["N", 0.6667, 0.8333, 0.3915], ["N", 0.5, 0.0, 0.3915], ["N", 0.6667, 0.3333, 0.3915], ["N", 0.8333, 0.6667, 0.3915], ["N", 0.8333, 0.1667, 0.3915], ["Ga", 0.0, 0.5, 0.3525], ["Ga", 0.1667, 0.8333, 0.3525], ["Ga", 0.0, 0.0, 0.3525], ["Ga", 0.1667, 0.3333, 0.3525], ["Ga", 0.3333, 0.6667, 0.3525], ["Ga", 0.3333, 0.1667, 0.3525], ["Ga", 0.5, 0.5, 0.3525], ["Ga", 0.6667, 0.8333, 0.3525], ["Ga", 0.5, 0.0, 0.3525], ["Ga", 0.6667, 0.3333, 0.3525], ["Ga", 0.8333, 0.6667, 0.3525], ["Ga", 0.8333, 0.1667, 0.3525], ["N", 0.1667, 0.6667, 0.3397], ["N", 0.3333, 1.0, 0.3397], ["N", 0.1667, 0.1667, 0.3397], ["N", 0.3333, 0.5, 0.3397], ["N", 0.5, 0.8333, 0.3397], ["N", 0.5, 0.3333, 0.3397], ["N", 0.6667, 0.6667, 0.3397], ["N", 0.8333, 1.0, 0.3397], ["N", 0.6667, 0.1667, 0.3397], ["N", 0.8333, 0.5, 0.3397], ["N", 0.0, 0.8333, 0.3397], ["N", 1.0, 0.3333, 0.3397], ["H", 0.3333, 1.0, 0.3193], ["H", 0.1667, 0.1667, 0.3193], ["H", 0.3333, 0.5, 0.3193], ["H", 0.5, 0.8333, 0.3193], ["H", 0.6667, 0.6667, 0.3193], ["H", 0.6667, 0.1667, 0.3193], ["H", 0.8333, 0.5, 0.3193], ["H", 0.0, 0.8333, 0.3193], ["H", 1.0, 0.3333, 0.3193], ["Ga", 0.0014, 0.5052, 0.9993], ["Ga", 0.1543, 0.84, 0.0006], ["Ga", 0.0096, 0.9837, 0.001], ["Ga", 0.1763, 0.3269, 0.9967], ["Ga", 0.3278, 0.662, 0.9931], ["Ga", 0.331, 0.1608, 0.0087], ["Ga", 0.5073, 0.5009, 0.9944], ["Ga", 0.6706, 0.8403, 0.9994], ["Ga", 0.4932, 0.9939, 0.9984], ["Ga", 0.6666, 0.3216, 0.9987], ["Ga", 0.8249, 0.6585, 0.0087], ["Ga", 0.8514, 0.1673, 0.9983], ["N", 0.168, 0.6741, 0.0107], ["N", 0.3312, 0.9945, 0.0144], ["N", 0.1643, 0.1619, 0.0141], ["N", 0.3381, 0.4986, 0.0095], ["N", 0.4952, 0.8282, 0.0109], ["N", 0.5016, 0.3298, 0.0115], ["N", 0.6616, 0.6666, 0.0126], ["N", 0.8458, 0.9994, 0.0121], ["N", 0.6724, 0.1577, 0.011], ["N", 0.8272, 0.4908, 0.013], ["N", 0.9895, 0.8192, 0.0177], ["N", 0.0116, 0.3396, 0.0109], ["Ga", 0.1685, 0.6679, 0.0505], ["Ga", 0.3337, 0.9972, 0.0533], ["Ga", 0.1643, 0.1673, 0.053], ["Ga", 0.334, 0.5007, 0.0495], ["Ga", 0.4978, 0.8315, 0.0503], ["Ga", 0.5028, 0.3363, 0.0519], ["Ga", 0.6632, 0.667, 0.0523], ["Ga", 0.8345, 0.9999, 0.0514], ["Ga", 0.6675, 0.1643, 0.0508], ["Ga", 0.8334, 0.497, 0.0527], ["Ga", 0.0004, 0.8334, 0.055], ["Ga", 0.0021, 0.3341, 0.0508], ["N", 0.0, 0.5, 0.0646], ["N", 0.1667, 0.8333, 0.0646], ["N", 0.0, 0.0, 0.0646], ["N", 0.1667, 0.3333, 0.0646], ["N", 0.3333, 0.6667, 0.0646], ["N", 0.3333, 0.1667, 0.0646], ["N", 0.5, 0.5, 0.0646], ["N", 0.6667, 0.8333, 0.0646], ["N", 0.5, 0.0, 0.0646], ["N", 0.6667, 0.3333, 0.0646], ["N", 0.8333, 0.6667, 0.0646], ["N", 0.8333, 0.1667, 0.0646], ["Ga", 0.0, 0.5, 0.1036], ["Ga", 0.1667, 0.8333, 0.1036], ["Ga", 0.0, 0.0, 0.1036], ["Ga", 0.1667, 0.3333, 0.1036], ["Ga", 0.3333, 0.6667, 0.1036], ["Ga", 0.3333, 0.1667, 0.1036], ["Ga", 0.5, 0.5, 0.1036], ["Ga", 0.6667, 0.8333, 0.1036], ["Ga", 0.5, 0.0, 0.1036], ["Ga", 0.6667, 0.3333, 0.1036], ["Ga", 0.8333, 0.6667, 0.1036], ["Ga", 0.8333, 0.1667, 0.1036], ["N", 0.1667, 0.6667, 0.1164], ["N", 0.3333, 1.0, 0.1164], ["N", 0.1667, 0.1667, 0.1164], ["N", 0.3333, 0.5, 0.1164], ["N", 0.5, 0.8333, 0.1164], ["N", 0.5, 0.3333, 0.1164], ["N", 0.6667, 0.6667, 0.1164], ["N", 0.8333, 1.0, 0.1164], ["N", 0.6667, 0.1667, 0.1164], ["N", 0.8333, 0.5, 0.1164], ["N", 0.0, 0.8333, 0.1164], ["N", 1.0, 0.3333, 0.1164], ["Ga", 0.1667, 0.6667, 0.1554], ["Ga", 0.3333, 1.0, 0.1554], ["Ga", 0.1667, 0.1667, 0.1554], ["Ga", 0.3333, 0.5, 0.1554], ["Ga", 0.5, 0.8333, 0.1554], ["Ga", 0.5, 0.3333, 0.1554], ["Ga", 0.6667, 0.6667, 0.1554], ["Ga", 0.8333, 1.0, 0.1554], ["Ga", 0.6667, 0.1667, 0.1554], ["Ga", 0.8333, 0.5, 0.1554], ["Ga", 0.0, 0.8333, 0.1554], ["Ga", 1.0, 0.3333, 0.1554], ["N", 0.0, 0.5, 0.1682], ["N", 0.1667, 0.8333, 0.1682], ["N", 0.0, 0.0, 0.1682], ["N", 0.1667, 0.3333, 0.1682], ["N", 0.3333, 0.6667, 0.1682], ["N", 0.3333, 0.1667, 0.1682], ["N", 0.5, 0.5, 0.1682], ["N", 0.6667, 0.8333, 0.1682], ["N", 0.5, 0.0, 0.1682], ["N", 0.6667, 0.3333, 0.1682], ["N", 0.8333, 0.6667, 0.1682], ["N", 0.8333, 0.1667, 0.1682], ["Ga", 0.0, 0.5, 0.2072], ["Ga", 0.1667, 0.8333, 0.2072], ["Ga", 0.0, 0.0, 0.2072], ["Ga", 0.1667, 0.3333, 0.2072], ["Ga", 0.3333, 0.6667, 0.2072], ["Ga", 0.3333, 0.1667, 0.2072], ["Ga", 0.5, 0.5, 0.2072], ["Ga", 0.6667, 0.8333, 0.2072], ["Ga", 0.5, 0.0, 0.2072], ["Ga", 0.6667, 0.3333, 0.2072], ["Ga", 0.8333, 0.6667, 0.2072], ["Ga", 0.8333, 0.1667, 0.2072], ["N", 0.1667, 0.6667, 0.22], ["N", 0.3333, 1.0, 0.22], ["N", 0.1667, 0.1667, 0.22], ["N", 0.3333, 0.5, 0.22], ["N", 0.5, 0.8333, 0.22], ["N", 0.5, 0.3333, 0.22], ["N", 0.6667, 0.6667, 0.22], ["N", 0.8333, 1.0, 0.22], ["N", 0.6667, 0.1667, 0.22], ["N", 0.8333, 0.5, 0.22], ["N", 0.0, 0.8333, 0.22], ["N", 1.0, 0.3333, 0.22], ["H", 0.3333, 1.0, 0.2403], ["H", 0.1667, 0.1667, 0.2403], ["H", 0.3333, 0.5, 0.2403], ["H", 0.5, 0.8333, 0.2403], ["H", 0.6667, 0.6667, 0.2403], ["H", 0.6667, 0.1667, 0.2403], ["H", 0.8333, 0.5, 0.2403], ["H", 0.0, 0.8333, 0.2403], ["H", 1.0, 0.3333, 0.2403], ["Pr", 0.9399, 0.2263, 0.7464], ["Pr", 0.8006, 0.5097, 0.9362], ["O", 0.3108, 0.4805, 0.7907], ["Pr", 0.3862, 0.5196, 0.6845], ["O", 0.7461, 0.1078, 0.775], ["O", 0.665, 0.7935, 0.5969], ["O", 0.9694, 0.98, 0.8929], ["O", 0.8937, 0.1795, 0.9615], ["N", 0.4651, 0.363, 0.7078], ["O", 0.4754, 0.8719, 0.7954], ["Pr", 0.7515, 0.2925, 0.8728], ["Pr", 0.9801, 0.4035, 0.6794], ["O", 0.2256, 0.6363, 0.8322], ["N", 0.1344, 0.9439, 0.7055], ["Pr", 0.4935, 0.6733, 0.8169], ["O", 0.1871, 0.2819, 0.9602], ["La", 0.4659, 0.2501, 0.6545], ["La", 0.4331, 0.9671, 0.613], ["O", 0.8781, 0.8531, 0.6589], ["N", 0.188, 0.8607, 0.6023], ["O", 0.2783, 0.3753, 0.5936], ["O", 0.3612, 0.6975, 0.5977], ["La", 0.3583, 0.068, 0.8774], ["O", 0.4779, 0.6655, 0.7242], ["Pr", 0.4872, 0.5766, 0.6117], ["Pr", 0.2287, 0.8121, 0.6899], ["N", 0.8313, 0.1349, 0.8643], ["O", 0.3167, 0.2554, 0.8571], ["N", 0.4892, 0.0722, 0.7418], ["Pr", 0.2497, 0.845, 0.8142], ["N", 0.7243, 0.3599, 0.6667], ["O", 0.6825, 0.8719, 0.9635], ["Pr", 0.7808, 0.5303, 0.8143], ["N", 0.1938, 0.7261, 0.7359], ["O", 0.7845, 0.0333, 0.7195], ["Pr", 0.8026, 0.977, 0.6255], ["O", 0.017, 0.6839, 0.9155], ["N", 0.4861, 0.6598, 0.8639], ["Pr", 0.9595, 0.7613, 0.8806], ["O", 0.8396, 0.3371, 0.9169], ["La", 0.051, 0.0492, 0.9392], ["O", 0.5432, 0.1041, 0.8479], ["Pr", 0.7174, 0.0664, 0.8235], ["O", 0.1471, 0.4122, 0.8932], ["Pr", 0.6054, 0.5626, 0.7434], ["Pr", 0.7168, 0.8757, 0.8782], ["La", 0.5468, 0.4779, 0.8701], ["O", 0.0309, 0.7846, 0.786], ["O", 0.0442, 0.0641, 0.7491], ["Pr", 0.2218, 0.1943, 0.7076], ["O", 0.7523, 0.8003, 0.7578], ["O", 0.6597, 0.3017, 0.962], ["La", 0.4406, 0.2627, 0.9445], ["O", 0.1585, 0.377, 0.7142], ["O", 0.2522, 0.0767, 0.9203], ["Pr", 0.0602, 0.4079, 0.8128], ["O", 0.9791, 0.4711, 0.597], ["O", 0.4588, 0.0075, 0.9622], ["N", 0.2193, 0.5109, 0.6533], ["N", 0.3457, 0.9766, 0.6535], ["Pr", 0.9524, 0.5814, 0.7491], ["La", 0.2388, 0.8271, 0.94], ["Pr", 0.0682, 0.1953, 0.868], ["O", 0.6841, 0.4099, 0.761], ["Pr", 0.6825, 0.0967, 0.9404], ["O", 0.802, 0.3331, 0.8195], ["O", 0.5231, 0.2017, 0.6139], ["Pr", 0.934, 0.9428, 0.7915], ["O", 0.0057, 0.0376, 0.6019], ["La", 0.1315, 0.2898, 0.6295], ["O", 0.7225, 0.6761, 0.8994], ["La", 0.5347, 0.6926, 0.9374], ["O", 0.98, 0.5234, 0.9633], ["La", 0.8915, 0.895, 0.7151], ["N", 0.0344, 0.4509, 0.7698], ["O", 0.7937, 0.6382, 0.7144], ["Pr", 0.0774, 0.4114, 0.9386], ["N", 0.3048, 0.649, 0.9547], ["Pr", 0.5894, 0.9156, 0.7479], ["O", 0.3196, 0.8545, 0.8978], ["O", 0.7454, 0.863, 0.823], ["La", 0.3091, 0.276, 0.8111], ["La", 0.2792, 0.6462, 0.8775], ["O", 0.1639, 0.889, 0.8507], ["O", 0.0289, 0.6466, 0.6635], ["Pr", 0.1525, 0.6404, 0.6221], ["Pr", 0.769, 0.3066, 0.6194], ["O", 0.5507, 0.2951, 0.9022], ["O", 0.3322, 0.0841, 0.7924], ["N", 0.5598, 0.4816, 0.8204], ["N", 0.2268, 0.1978, 0.6592], ["Pr", 0.7878, 0.6041, 0.6679], ["O", 0.9068, 0.2278, 0.6457], ["N", 0.6586, 0.5035, 0.5846], ["N", 0.5536, 0.5024, 0.9579], ["N", 0.0563, 0.1856, 0.8162], ["Pr", 0.2591, 0.5582, 0.7501], ["Pr", 0.1155, 0.9544, 0.6415], ["Pr", 0.6307, 0.2795, 0.7147], ["O", 0.8748, 0.3741, 0.7207], ["O", 0.6164, 0.9107, 0.9124], ["O", 0.7995, 0.5359, 0.8593], ["Pr", 0.2322, 0.9498, 0.7506], ["La", 0.574, 0.1878, 0.7833], ["N", 0.1012, 0.9292, 0.9709], ["O", 0.5483, 0.5279, 0.6522], ["N", 0.7205, 0.0966, 0.5972]]}, "structure_after_r2scan": {"lattice_angstrom": [[9.567, 5.524, 0.0], [-9.567, 5.524, 0.0], [0.0, 0.0, 50.131]], "sites_fractional": [["Ga", 0.9952, 0.4935, 0.5601], ["Ga", 0.1593, 0.8332, 0.5652], ["Ga", 0.9943, 0.0023, 0.5638], ["Ga", 0.1852, 0.3417, 0.5607], ["Ga", 0.3365, 0.6771, 0.5609], ["Ga", 0.3322, 0.1617, 0.5548], ["Ga", 0.5185, 0.5011, 0.5566], ["Ga", 0.6637, 0.8309, 0.56], ["Ga", 0.5331, 0.0196, 0.5603], ["Ga", 0.6654, 0.3573, 0.5582], ["Ga", 0.8134, 0.6507, 0.5615], ["Ga", 0.8168, 0.161, 0.5622], ["N", 0.1639, 0.6669, 0.5489], ["N", 0.3409, 0.9973, 0.5499], ["N", 0.1647, 0.1633, 0.5482], ["N", 0.3469, 0.5122, 0.5474], ["N", 0.503, 0.8406, 0.547], ["N", 0.4903, 0.3265, 0.5438], ["N", 0.6697, 0.675, 0.5441], ["N", 0.8309, 0.0018, 0.5483], ["N", 0.6746, 0.1915, 0.5449], ["N", 0.8415, 0.5059, 0.5451], ["N", 0.9915, 0.8318, 0.5507], ["N", 0.0037, 0.327, 0.5499], ["Ga", 0.1659, 0.6668, 0.5093], ["Ga", 0.3345, 0.9972, 0.5088], ["Ga", 0.1644, 0.1657, 0.5081], ["Ga", 0.3355, 0.5026, 0.5083], ["Ga", 0.5005, 0.8336, 0.5082], ["Ga", 0.4998, 0.3328, 0.5058], ["Ga", 0.6684, 0.6689, 0.5066], ["Ga", 0.8332, 0.0001, 0.509], ["Ga", 0.6681, 0.17, 0.5072], ["Ga", 0.835, 0.5014, 0.5072], ["Ga", 0.9978, 0.8324, 0.5102], ["Ga", 0.9995, 0.3316, 0.5094], ["N", 0.0, 0.5, 0.4951], ["N", 0.1667, 0.8333, 0.4951], ["N", 0.0, 0.0, 0.4951], ["N", 0.1667, 0.3333, 0.4951], ["N", 0.3333, 0.6667, 0.4951], ["N", 0.3333, 0.1667, 0.4951], ["N", 0.5, 0.5, 0.4951], ["N", 0.6667, 0.8333, 0.4951], ["N", 0.5, 0.0, 0.4951], ["N", 0.6667, 0.3333, 0.4951], ["N", 0.8333, 0.6667, 0.4951], ["N", 0.8333, 0.1667, 0.4951], ["Ga", 0.0, 0.5, 0.4561], ["Ga", 0.1667, 0.8333, 0.4561], ["Ga", 0.0, 0.0, 0.4561], ["Ga", 0.1667, 0.3333, 0.4561], ["Ga", 0.3333, 0.6667, 0.4561], ["Ga", 0.3333, 0.1667, 0.4561], ["Ga", 0.5, 0.5, 0.4561], ["Ga", 0.6667, 0.8333, 0.4561], ["Ga", 0.5, 0.0, 0.4561], ["Ga", 0.6667, 0.3333, 0.4561], ["Ga", 0.8333, 0.6667, 0.4561], ["Ga", 0.8333, 0.1667, 0.4561], ["N", 0.1667, 0.6667, 0.4433], ["N", 0.3333, 1.0, 0.4433], ["N", 0.1667, 0.1667, 0.4433], ["N", 0.3333, 0.5, 0.4433], ["N", 0.5, 0.8333, 0.4433], ["N", 0.5, 0.3333, 0.4433], ["N", 0.6667, 0.6667, 0.4433], ["N", 0.8333, 1.0, 0.4433], ["N", 0.6667, 0.1667, 0.4433], ["N", 0.8333, 0.5, 0.4433], ["N", 0.0, 0.8333, 0.4433], ["N", 1.0, 0.3333, 0.4433], ["Ga", 0.1667, 0.6667, 0.4043], ["Ga", 0.3333, 1.0, 0.4043], ["Ga", 0.1667, 0.1667, 0.4043], ["Ga", 0.3333, 0.5, 0.4043], ["Ga", 0.5, 0.8333, 0.4043], ["Ga", 0.5, 0.3333, 0.4043], ["Ga", 0.6667, 0.6667, 0.4043], ["Ga", 0.8333, 1.0, 0.4043], ["Ga", 0.6667, 0.1667, 0.4043], ["Ga", 0.8333, 0.5, 0.4043], ["Ga", 0.0, 0.8333, 0.4043], ["Ga", 1.0, 0.3333, 0.4043], ["N", 0.0, 0.5, 0.3915], ["N", 0.1667, 0.8333, 0.3915], ["N", 0.0, 0.0, 0.3915], ["N", 0.1667, 0.3333, 0.3915], ["N", 0.3333, 0.6667, 0.3915], ["N", 0.3333, 0.1667, 0.3915], ["N", 0.5, 0.5, 0.3915], ["N", 0.6667, 0.8333, 0.3915], ["N", 0.5, 0.0, 0.3915], ["N", 0.6667, 0.3333, 0.3915], ["N", 0.8333, 0.6667, 0.3915], ["N", 0.8333, 0.1667, 0.3915], ["Ga", 0.0, 0.5, 0.3525], ["Ga", 0.1667, 0.8333, 0.3525], ["Ga", 0.0, 0.0, 0.3525], ["Ga", 0.1667, 0.3333, 0.3525], ["Ga", 0.3333, 0.6667, 0.3525], ["Ga", 0.3333, 0.1667, 0.3525], ["Ga", 0.5, 0.5, 0.3525], ["Ga", 0.6667, 0.8333, 0.3525], ["Ga", 0.5, 0.0, 0.3525], ["Ga", 0.6667, 0.3333, 0.3525], ["Ga", 0.8333, 0.6667, 0.3525], ["Ga", 0.8333, 0.1667, 0.3525], ["N", 0.1667, 0.6667, 0.3397], ["N", 0.3333, 1.0, 0.3397], ["N", 0.1667, 0.1667, 0.3397], ["N", 0.3333, 0.5, 0.3397], ["N", 0.5, 0.8333, 0.3397], ["N", 0.5, 0.3333, 0.3397], ["N", 0.6667, 0.6667, 0.3397], ["N", 0.8333, 1.0, 0.3397], ["N", 0.6667, 0.1667, 0.3397], ["N", 0.8333, 0.5, 0.3397], ["N", 0.0, 0.8333, 0.3397], ["N", 1.0, 0.3333, 0.3397], ["H", 0.3333, 1.0, 0.3193], ["H", 0.1667, 0.1667, 0.3193], ["H", 0.3333, 0.5, 0.3193], ["H", 0.5, 0.8333, 0.3193], ["H", 0.6667, 0.6667, 0.3193], ["H", 0.6667, 0.1667, 0.3193], ["H", 0.8333, 0.5, 0.3193], ["H", 0.0, 0.8333, 0.3193], ["H", 1.0, 0.3333, 0.3193], ["Ga", 0.9984, 0.505, 0.9985], ["Ga", 0.1551, 0.8427, 0.0009], ["Ga", 0.0094, 0.9872, 0.0011], ["Ga", 0.1747, 0.3271, 0.9968], ["Ga", 0.325, 0.6601, 0.9928], ["Ga", 0.3259, 0.1574, 0.0069], ["Ga", 0.5067, 0.5026, 0.9943], ["Ga", 0.668, 0.8402, 0.9993], ["Ga", 0.4915, 0.9924, 0.9984], ["Ga", 0.6633, 0.3203, 0.9986], ["Ga", 0.8233, 0.6582, 0.0074], ["Ga", 0.8499, 0.1675, 0.9983], ["N", 0.1653, 0.6737, 0.0106], ["N", 0.3315, 0.9951, 0.0147], ["N", 0.1634, 0.1637, 0.0145], ["N", 0.3366, 0.4982, 0.0097], ["N", 0.4931, 0.8273, 0.0112], ["N", 0.4979, 0.3281, 0.0113], ["N", 0.6613, 0.6679, 0.0126], ["N", 0.8439, 0.9994, 0.0121], ["N", 0.671, 0.1571, 0.0111], ["N", 0.8249, 0.4905, 0.0129], ["N", 0.9875, 0.8192, 0.0172], ["N", 0.0103, 0.3402, 0.011], ["Ga", 0.1681, 0.6679, 0.0501], ["Ga", 0.334, 0.9981, 0.0531], ["Ga", 0.1649, 0.1677, 0.0529], ["Ga", 0.3339, 0.5006, 0.0493], ["Ga", 0.4973, 0.8314, 0.0502], ["Ga", 0.5015, 0.3354, 0.0513], ["Ga", 0.6634, 0.6671, 0.0519], ["Ga", 0.8344, 1.0, 0.0511], ["Ga", 0.6673, 0.1642, 0.0505], ["Ga", 0.833, 0.4973, 0.0523], ["Ga", 0.9999, 0.833, 0.0545], ["Ga", 0.0022, 0.3344, 0.0505], ["N", 0.0, 0.5, 0.0646], ["N", 0.1667, 0.8333, 0.0646], ["N", 0.0, 0.0, 0.0646], ["N", 0.1667, 0.3333, 0.0646], ["N", 0.3333, 0.6667, 0.0646], ["N", 0.3333, 0.1667, 0.0646], ["N", 0.5, 0.5, 0.0646], ["N", 0.6667, 0.8333, 0.0646], ["N", 0.5, 0.0, 0.0646], ["N", 0.6667, 0.3333, 0.0646], ["N", 0.8333, 0.6667, 0.0646], ["N", 0.8333, 0.1667, 0.0646], ["Ga", 0.0, 0.5, 0.1036], ["Ga", 0.1667, 0.8333, 0.1036], ["Ga", 0.0, 0.0, 0.1036], ["Ga", 0.1667, 0.3333, 0.1036], ["Ga", 0.3333, 0.6667, 0.1036], ["Ga", 0.3333, 0.1667, 0.1036], ["Ga", 0.5, 0.5, 0.1036], ["Ga", 0.6667, 0.8333, 0.1036], ["Ga", 0.5, 0.0, 0.1036], ["Ga", 0.6667, 0.3333, 0.1036], ["Ga", 0.8333, 0.6667, 0.1036], ["Ga", 0.8333, 0.1667, 0.1036], ["N", 0.1667, 0.6667, 0.1164], ["N", 0.3333, 1.0, 0.1164], ["N", 0.1667, 0.1667, 0.1164], ["N", 0.3333, 0.5, 0.1164], ["N", 0.5, 0.8333, 0.1164], ["N", 0.5, 0.3333, 0.1164], ["N", 0.6667, 0.6667, 0.1164], ["N", 0.8333, 1.0, 0.1164], ["N", 0.6667, 0.1667, 0.1164], ["N", 0.8333, 0.5, 0.1164], ["N", 0.0, 0.8333, 0.1164], ["N", 1.0, 0.3333, 0.1164], ["Ga", 0.1667, 0.6667, 0.1554], ["Ga", 0.3333, 1.0, 0.1554], ["Ga", 0.1667, 0.1667, 0.1554], ["Ga", 0.3333, 0.5, 0.1554], ["Ga", 0.5, 0.8333, 0.1554], ["Ga", 0.5, 0.3333, 0.1554], ["Ga", 0.6667, 0.6667, 0.1554], ["Ga", 0.8333, 1.0, 0.1554], ["Ga", 0.6667, 0.1667, 0.1554], ["Ga", 0.8333, 0.5, 0.1554], ["Ga", 0.0, 0.8333, 0.1554], ["Ga", 1.0, 0.3333, 0.1554], ["N", 0.0, 0.5, 0.1682], ["N", 0.1667, 0.8333, 0.1682], ["N", 0.0, 0.0, 0.1682], ["N", 0.1667, 0.3333, 0.1682], ["N", 0.3333, 0.6667, 0.1682], ["N", 0.3333, 0.1667, 0.1682], ["N", 0.5, 0.5, 0.1682], ["N", 0.6667, 0.8333, 0.1682], ["N", 0.5, 0.0, 0.1682], ["N", 0.6667, 0.3333, 0.1682], ["N", 0.8333, 0.6667, 0.1682], ["N", 0.8333, 0.1667, 0.1682], ["Ga", 0.0, 0.5, 0.2072], ["Ga", 0.1667, 0.8333, 0.2072], ["Ga", 0.0, 0.0, 0.2072], ["Ga", 0.1667, 0.3333, 0.2072], ["Ga", 0.3333, 0.6667, 0.2072], ["Ga", 0.3333, 0.1667, 0.2072], ["Ga", 0.5, 0.5, 0.2072], ["Ga", 0.6667, 0.8333, 0.2072], ["Ga", 0.5, 0.0, 0.2072], ["Ga", 0.6667, 0.3333, 0.2072], ["Ga", 0.8333, 0.6667, 0.2072], ["Ga", 0.8333, 0.1667, 0.2072], ["N", 0.1667, 0.6667, 0.22], ["N", 0.3333, 1.0, 0.22], ["N", 0.1667, 0.1667, 0.22], ["N", 0.3333, 0.5, 0.22], ["N", 0.5, 0.8333, 0.22], ["N", 0.5, 0.3333, 0.22], ["N", 0.6667, 0.6667, 0.22], ["N", 0.8333, 1.0, 0.22], ["N", 0.6667, 0.1667, 0.22], ["N", 0.8333, 0.5, 0.22], ["N", 0.0, 0.8333, 0.22], ["N", 1.0, 0.3333, 0.22], ["H", 0.3333, 1.0, 0.2403], ["H", 0.1667, 0.1667, 0.2403], ["H", 0.3333, 0.5, 0.2403], ["H", 0.5, 0.8333, 0.2403], ["H", 0.6667, 0.6667, 0.2403], ["H", 0.6667, 0.1667, 0.2403], ["H", 0.8333, 0.5, 0.2403], ["H", 0.0, 0.8333, 0.2403], ["H", 1.0, 0.3333, 0.2403], ["Pr", 0.9029, 0.2208, 0.745], ["Pr", 0.7864, 0.4983, 0.9349], ["O", 0.3691, 0.5013, 0.7791], ["Pr", 0.3539, 0.5131, 0.6859], ["O", 0.721, 0.099, 0.7769], ["O", 0.6482, 0.7844, 0.5961], ["O", 0.9655, 0.9816, 0.8903], ["O", 0.8915, 0.1784, 0.9619], ["N", 0.4174, 0.3437, 0.7065], ["O", 0.4433, 0.8574, 0.7966], ["Pr", 0.7355, 0.2892, 0.8731], ["Pr", 0.9362, 0.3965, 0.6769], ["O", 0.1687, 0.5979, 0.83], ["N", 0.0976, 0.9335, 0.7073], ["Pr", 0.503, 0.6771, 0.8144], ["O", 0.1825, 0.2796, 0.9604], ["La", 0.4273, 0.2391, 0.6556], ["La", 0.4027, 0.9571, 0.616], ["O", 0.8419, 0.8436, 0.6541], ["N", 0.1656, 0.8525, 0.6026], ["O", 0.2662, 0.3695, 0.5946], ["O", 0.3396, 0.6875, 0.5984], ["La", 0.3277, 0.053, 0.8752], ["O", 0.4452, 0.6619, 0.7235], ["Pr", 0.4688, 0.5713, 0.6116], ["Pr", 0.1894, 0.8027, 0.6907], ["N", 0.8276, 0.147, 0.8596], ["O", 0.3081, 0.2538, 0.8563], ["N", 0.4739, 0.0789, 0.7417], ["Pr", 0.2065, 0.81, 0.8107], ["N", 0.6989, 0.3599, 0.6635], ["O", 0.6742, 0.8742, 0.9636], ["Pr", 0.7788, 0.5343, 0.8154], ["N", 0.1794, 0.7324, 0.7391], ["O", 0.7472, 0.0176, 0.7197], ["Pr", 0.7807, 0.9724, 0.6239], ["O", 0.9935, 0.7045, 0.9208], ["N", 0.477, 0.6669, 0.8613], ["Pr", 0.9519, 0.758, 0.881], ["O", 0.8318, 0.3259, 0.917], ["La", 0.0492, 0.0423, 0.9379], ["O", 0.5286, 0.0987, 0.854], ["Pr", 0.6662, 0.0503, 0.8242], ["O", 0.1432, 0.4087, 0.8937], ["Pr", 0.5609, 0.5573, 0.7477], ["Pr", 0.7108, 0.8811, 0.8762], ["La", 0.54, 0.485, 0.87], ["O", 0.9815, 0.7621, 0.7884], ["O", 0.002, 0.0617, 0.7495], ["Pr", 0.1749, 0.1819, 0.7059], ["O", 0.71, 0.7915, 0.7607], ["O", 0.6506, 0.2954, 0.9624], ["La", 0.4361, 0.2672, 0.9439], ["O", 0.1249, 0.3692, 0.7157], ["O", 0.2505, 0.0786, 0.9195], ["Pr", 0.9966, 0.371, 0.8144], ["O", 0.9568, 0.4609, 0.5968], ["O", 0.4545, 0.0011, 0.9625], ["N", 0.1804, 0.4985, 0.6541], ["N", 0.315, 0.9703, 0.6559], ["Pr", 0.928, 0.5788, 0.7492], ["La", 0.2298, 0.8203, 0.9397], ["Pr", 0.0592, 0.1963, 0.8668], ["O", 0.6564, 0.4079, 0.7595], ["Pr", 0.679, 0.097, 0.941], ["O", 0.7534, 0.3116, 0.8184], ["O", 0.4859, 0.1921, 0.6146], ["Pr", 0.9162, 0.9503, 0.7925], ["O", 0.9853, 0.0348, 0.6012], ["La", 0.103, 0.2875, 0.6289], ["O", 0.7139, 0.6859, 0.8964], ["La", 0.5328, 0.6981, 0.9362], ["O", 0.9729, 0.5182, 0.9629], ["La", 0.8528, 0.8817, 0.7188], ["N", 0.0006, 0.4401, 0.7712], ["O", 0.7556, 0.6277, 0.7145], ["Pr", 0.069, 0.4026, 0.9387], ["N", 0.299, 0.6431, 0.955], ["Pr", 0.5558, 0.9072, 0.7487], ["O", 0.2811, 0.8319, 0.8967], ["O", 0.7301, 0.8713, 0.8235], ["La", 0.3032, 0.279, 0.8103], ["La", 0.2604, 0.6348, 0.8738], ["O", 0.1465, 0.8721, 0.8489], ["O", 0.9977, 0.6459, 0.6625], ["Pr", 0.1255, 0.6308, 0.6224], ["Pr", 0.7308, 0.3013, 0.6179], ["O", 0.5623, 0.3229, 0.905], ["O", 0.3089, 0.0755, 0.7925], ["N", 0.5611, 0.491, 0.8218], ["N", 0.1841, 0.1818, 0.6579], ["Pr", 0.7549, 0.6023, 0.6685], ["O", 0.8672, 0.2154, 0.6418], ["N", 0.6583, 0.4984, 0.585], ["N", 0.5597, 0.512, 0.9581], ["N", 0.0618, 0.1923, 0.815], ["Pr", 0.2265, 0.5455, 0.7503], ["Pr", 0.082, 0.9428, 0.6405], ["Pr", 0.6017, 0.289, 0.7158], ["O", 0.8493, 0.3777, 0.7193], ["O", 0.6119, 0.9165, 0.9115], ["O", 0.8062, 0.5342, 0.8604], ["Pr", 0.2235, 0.9582, 0.7495], ["La", 0.5558, 0.1932, 0.7828], ["N", 0.1138, 0.9464, 0.9724], ["O", 0.5182, 0.5329, 0.6533], ["N", 0.6683, 0.0742, 0.5924]]}, "definitions": "The barrier for holes is the channel's valence edge less the insulator's, and that for electrons is the insulator's conduction edge less the channel's. By our own rule, the glass's valence edge passes over one filled level for every 20 anions, which in oxides usually puts it 0.2 to 0.7 eV under the highest, and with nitrogen can put it further. Its conduction edge passes over up to as many empty levels that are spread over fewer than ten atoms.", "run_times": ["r²SCAN and HSE06 on the channel's crystal in our DFT code (4 atoms): 11 s on 16 vCPUs (Intel Xeon).", "melt, quench and vibrations of the glass with PET-MAD, 6 runs (92 atoms): 854 to 1,510 s each on 4 vCPUs (AMD EPYC, Intel Xeon).", "r²SCAN relaxation of the glass in our DFT code, 6 runs (92 atoms): 516 to 866 s each on 16 vCPUs (AMD EPYC, Intel Xeon).", "levels of the glass in our DFT code, once with HSE06 and twice with dielectric-dependent PBE0, 6 runs (92 atoms): 494 to 630 s each on 16 vCPUs (Intel Xeon).", "melt and quench of the insulator on the channel with PET-MAD, 10 runs (275 atoms): 688 to 1,567 s each on 16 vCPUs (AMD EPYC, Intel Xeon).", "r²SCAN relaxation of the stack in our DFT code, 10 runs (365 atoms): 787 to 1,278 s each on 16 vCPUs (AMD EPYC, Intel Xeon)."]}